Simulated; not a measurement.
{"formula": "CdS", "space_group": "Fm-3m", "property": "infrared spectrum", "method": {"name": "r²SCAN, from the harmonic vibrations at Γ and the Born charges", "program": "dft", "known_error": "In our tests of r²SCAN on 200 measured infrared and Raman lines of 41 crystals, half of the frequencies were within 1.6% and nine in ten within 7%, soft ones worst, but no intensity was compared with a measurement."}, "notes": ["By symmetry, the optical modes are T1u, seen in infrared spectra alone.", "The lines are at their harmonic, transverse frequencies. Stability away from Γ wasn't calculated. Intensities are areas, averaged over directions and for a mole of the formula as it's written. A relative one has the largest as 100. Only the main shares of the kinetic energy are given.", "The remaining notes are on the crystal's structure and ground state.", "A real form can lie above another if it is made at high pressure or temperature. DFT can also misrank two forms, as r²SCAN puts rutile above anatase, and hcp Co above bcc."], "caution": "The crystal's structure or ground state is in some doubt; see the notes after the results.", "values": {"infrared_active_lines": 1, "strongest_line_cm-1": 138, "its_intensity_km_per_mol": 982, "total_intensity_km_per_mol": 982, "highest_polar_longitudinal_frequency_cm-1": 268, "lines": [{"frequency_cm-1": 138, "symmetry": "T1u", "relative_intensity": 100, "raman_active": false, "kinetic_energy": "S 78%, Cd 22%"}]}, "measured": ["Measured on CdS (phase not stated): zone-centre LO phonon 305 cm⁻¹ (single crystal, 80 K, A1 and E1 not separated, Raman scattering).", "Measured on CdS (wurtzite, P63mc): zone-centre LO phonon 305 cm⁻¹ (A1, approximate).", "Measured on CdS (wurtzite, P63mc): zone-centre LO phonon 306 cm⁻¹ (A1)."], "structure": {"cell": {"a": 5.453}, "sites": [["Cd", "4a", 0, 0, 0], ["S", "4b", 0.5, 0.5, 0.5]], "relaxed_in": "r²SCAN", "starting_structure": "a calculated one from the Materials Project"}, "ground_state": {"method": "r²SCAN", "program": "dft", "energy_above_hull_meV_per_atom": 80, "magnetic_order": "none"}, "notes_on_the_results": {"notes": ["The Born charges, as means over directions and each element's atoms, are 2.89 for Cd and −2.89 for S. A flat surface's strongest phonon polariton, at which the permittivity is −1, lies at 256 cm⁻¹.", "The remaining notes are on the crystal's structure and ground state.", "The crystal lies 80 meV per atom above another structure of this formula, a measured one (COD 1011054) in space group P6_3mc.", "At its size, the gap in r²SCAN is typically 20 to 40% too narrow, by our tests, and can be under half the real one."]}, "run_times": {"this_property": ["r²SCAN DFPT Γ-point phonons, permittivity and Born charges with their ground state (2 atoms, 7×7×7 k-mesh, 8×8×8 k-mesh for the field's response in a reduced basis): 23 s on 4 vCPUs (AMD EPYC)."]}}